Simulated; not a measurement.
{"formula": "RbOsNbO6", "space_group": "Cm", "property": "magnetic ordering temperature, exchange couplings and magnons", "method": {"name": "r²SCAN linear response, with a classical Monte Carlo", "program": "The DFT code and UppASD 6.0.2", "known_error": "On insulators it came within a fifth of the measured ordering temperature for 10 of 16 in our first test, but within a quarter for only 3 of 11 in a second, where it gave 0.5 to 5 times the measured one."}, "notes": ["The spins are turned slightly, with all the electrons free to relax, and the energy is mapped on E = −Σ J e·e over pairs of unit vectors, so a positive J favours parallel spins.", "The response is on a k-mesh of 64 points, with 372 empty bands and a smearing of 0.05 eV.", "Moments on 4d and 5d elements, here Os, often shrink when they're turned far, which this model leaves out. Of the insulators on which we first tested this response against measurement, only one had such spins.", "The Curie–Weiss temperature is much rougher than an ordering temperature, and can have the wrong sign where couplings compete.", "A coupling's neighbours are the number of such pairs that an atom of its first site has, on average.", "With the same couplings, quantum spins S would have mean-field and Curie–Weiss temperatures (S + 1)/S times as large as these classical ones.", "An element's sites are numbered as they come in the structure.", "The values leave out spin–orbit coupling.", "The remaining notes are on the crystal's structure and ground state.", "The magnetic orders were compared without spin–orbit coupling, which is strong on Os, and can change which is lowest.", "r²SCAN can choose the wrong magnetic order, or give one to a crystal that really has none."], "caution": "Some of these results are doubtful; see the notes after them.", "structure": {"cell": {"a": 12.592, "b": 7.328, "c": 7.232, "beta": 124.55}, "sites": [["Rb", "2a", 0, 0, 0], ["Rb", "2a", 0.2713, 0, 0.7666], ["Os", "2a", 0.6086, 0, 0.326], ["Os", "2a", 0.6327, 0, 0.8508], ["Nb", "4b", 0.3718, 0.2488, 0.3597], ["O", "2a", 0.3061, 0, 0.2612], ["O", "2a", 0.5628, 0, 0.0227], ["O", "2a", 0.6704, 0, 0.6302], ["O", "2a", 0.9307, 0, 0.383], ["O", "4b", 0.2408, 0.319, 0.3978], ["O", "4b", 0.2463, 0.3158, 0.0062], ["O", "4b", 0.4901, 0.1833, 0.2497], ["O", "4b", 0.4955, 0.1809, 0.6567]], "relaxed_in": "r²SCAN", "starting_structure": "a calculated one from the Alexandria database"}, "values": {"curie_temperature_K": 118, "mean_field_temperature_K": 539, "curie_weiss_temperature_K": -488, "model_keeps_the_order": true, "magnon_bandwidth_meV": 206, "mean_spins_with_what_they_induce_μB": {"Os1": 1.31, "Os2": 1.31}, "chief_couplings": [{"pair": "Os1–Os2", "distance_Å": 3.62, "neighbours": 1, "spins": "opposed", "J_meV": -97.7}, {"pair": "Os1–Os2", "distance_Å": 3.62, "neighbours": 1, "spins": "opposed", "J_meV": -28.8}, {"pair": "Os1–Os2", "distance_Å": 6.56, "neighbours": 2, "spins": "opposed", "J_meV": -2.0}, {"pair": "Os2–Os2", "distance_Å": 7.23, "neighbours": 2, "spins": "parallel", "J_meV": 3.9}]}, "ground_state": {"method": "r²SCAN", "program": "dft", "energy_above_hull_meV_per_atom": 21, "magnetic_order": "ferrimagnetic"}, "notes_on_the_results": {"notes": ["In this calculation it is an insulator, with a gap of 0.19 eV. That is judged on a k-mesh, between whose points so narrow a gap may close.", "All of one atom's couplings add up to: Os1 +138, Os2 +140 meV. In such a sum each counts as positive where it favours this order. The model fades them out between 7 and 14 Å, and each sum is of the faded ones, though the chief couplings are given whole. In the model, parallel spins lie 133 meV per spin above this order, with the structure held.", "In the model this order is stable against every small turn, so no spiral, canting or other order lies lower.", "The magnons are from linear spin-wave theory without anisotropy, and long waves travel at 110 km/s in the fastest direction and 20 in the slowest. The highest magnons lie above this calculation's gap of about 0.19 eV, though the theory assumes that they lie far below the electrons' own excitations. So their bandwidth may be far too high.", "The remaining notes are on the crystal's structure and ground state.", "The crystal's relaxation began in space group Imma with 18 atoms in the primitive cell, and didn't keep that symmetry.", "Its opposed Os moments are equal, as in an antiferromagnet, and it counts as ferrimagnetic only because no symmetry relates their sites.", "Against the structure on which the magnetic orders were first compared, the lowest one's relaxation shifts atoms by up to 0.32 Å.", "Without a U, the gap in r²SCAN of a compound with moments on an open d shell can be several times too narrow."]}, "run_times": {"this_property": ["r²SCAN single point (36 atoms, 30 k-points, spin-polarised, light settings): 27 s on 16 vCPUs (Intel Xeon).", "r²SCAN single point with exchange couplings (36 atoms, 64 k-points, spin-polarised): 35 min on 16 vCPUs (Intel Xeon).", "UppASD, classical Heisenberg Monte Carlo temperature scan with the model's ground state and spin waves (4 spins and 164 couplings per cell, supercells of some thousands of spins): 25 s on 16 vCPUs (AMD EPYC).", "Together these used 9.6 vCPU-hours."]}}